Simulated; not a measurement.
{"formula": "C5H5F5O2Zn", "space_group": "P-1", "property": "spin–orbit splittings at the band edges", "method": {"name": "r²SCAN with spin–orbit coupling", "program": "dft", "known_error": "In our tests on 11 semiconductors with no atom heavier than tellurium, r²SCAN's split-off energies were typically 5% under the measured ones (in Carrier and Wei, arXiv:cond-mat/0403409), while its gaps are usually too narrow, and its spin splittings have had only one test against measurement (Sakano et al., arXiv:1205.3005)."}, "notes": ["The bands, and so the gap, were made self-consistent with spin–orbit coupling, with no atom moved.", "The crystal has an inversion, which with time reversal keeps every level twofold, so no band's spins are split.", "Coordinates of k are in the reciprocal axes of the conventional cell.", "The remaining notes are on the crystal's structure and ground state.", "The gap in r²SCAN+rVV10 is typically 20 to 30% too narrow, by our tests."], "caution": "The crystal's structure or ground state is in some doubt; see the notes after the results.", "structure": {"cell": {"a": 9.345, "b": 9.309, "c": 9.716, "alpha": 63.23, "beta": 84.11, "gamma": 84.44}, "sites": [["Zn", "2i", 0.0785, 0.3812, 0.1691], ["Zn", "2i", 0.4128, 0.3198, 0.0947], ["H", "2i", 0.0495, 0.1063, 0.1941], ["H", "2i", 0.0815, 0.0904, 0.3752], ["H", "2i", 0.1765, 0.9701, 0.6291], ["H", "2i", 0.1723, 0.7989, 0.5981], ["H", "2i", 0.2061, 0.7773, 0.7813], ["H", "2i", 0.3285, 0.1287, 0.3706], ["H", "2i", 0.4013, 0.3733, 0.3923], ["H", "2i", 0.502, 0.1999, 0.5129], ["H", "2i", 0.4202, 0.6627, 0.6651], ["H", "2i", 0.4919, 0.9129, 0.6775], ["C", "2i", 0.0205, 0.1606, 0.2733], ["C", "2i", 0.1415, 0.8467, 0.6818], ["C", "2i", 0.1728, 0.2546, 0.6993], ["C", "2i", 0.1925, 0.4205, 0.6932], ["C", "2i", 0.2146, 0.4091, 0.854], ["C", "2i", 0.2837, 0.6335, 0.0888], ["C", "2i", 0.2961, 0.8026, 0.079], ["C", "2i", 0.313, 0.7972, 0.2378], ["C", "2i", 0.4291, 0.1853, 0.3138], ["C", "2i", 0.4804, 0.2787, 0.3925], ["O", "2i", 0.1139, 0.461, 0.9184], ["O", "2i", 0.1697, 0.5689, 0.1557], ["O", "2i", 0.3336, 0.3454, 0.9048], ["O", "2i", 0.3868, 0.5775, 0.0308], ["F", "2i", 0.0743, 0.5166, 0.6334], ["F", "2i", 0.0681, 0.1814, 0.8055], ["F", "2i", 0.137, 0.2746, 0.5619], ["F", "2i", 0.1783, 0.8968, 0.0185], ["F", "2i", 0.1938, 0.7513, 0.33], ["F", "2i", 0.294, 0.1618, 0.7347], ["F", "2i", 0.3074, 0.4834, 0.5954], ["F", "2i", 0.3408, 0.9433, 0.2183], ["F", "2i", 0.4227, 0.6937, 0.304], ["F", "2i", 0.4129, 0.873, 0.9864]], "relaxed_in": "r²SCAN+rVV10", "starting_structure": "a measured one from the Crystallography Open Database"}, "values": {"r²SCAN_gap_without_the_coupling_eV": 3.39, "r²SCAN_gap_with_the_coupling_eV": 3.39, "valence_top_at": "near k = (0.08, 0, 0.08)", "conduction_bottom_at": "near k = (0.5, 0.5, 0.17)", "valence_spin_splitting_meV": 0, "valence_spin_splitting_coefficient_α_eV_Å": 0, "conduction_spin_splitting_meV": 0, "conduction_spin_splitting_coefficient_α_eV_Å": 0}, "ground_state": {"method": "r²SCAN+rVV10", "program": "dft", "energy_above_hull_meV_per_atom": 354, "magnetic_order": "none"}, "notes_on_the_results": {"notes": ["Without the coupling, neither edge is a threefold level that lies clear of the other bands, so no split-off energy is given.", "The remaining notes are on the crystal's structure and ground state.", "The crystal's relaxation moved far from the starting structure.", "Its volume ends 10% smaller than in the measured structure from which it began. The calculation leaves out thermal and zero-point expansion."]}, "run_times": {"this_property": ["r²SCAN single point, 2 runs (72 atoms): 7 s (18 k-points) and 26 s (60 k-points) on 16 vCPUs (AMD EPYC).", "r²SCAN single point with band energies, 2 runs (72 atoms, 18 k-points): 29 s (bands at 61 k-points) and 43 s (bands at 95 k-points) on 16 vCPUs (AMD EPYC).", "r²SCAN+SOC single point with band energies (72 atoms, 18 k-points, with a search for the band edges over many further k-points): 53 s on 16 vCPUs (AMD EPYC).", "Together these used 42 vCPU-minutes."]}}